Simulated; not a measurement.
{"formula": "NiMn2Se4", "space_group": "Fd-3m", "property": "electric field gradients and quadrupole couplings", "method": {"name": "r²SCAN", "program": "dft", "known_error": "In our tests on 74 crystals, none a known magnet or with a U, 83 quadrupole couplings lay typically 10% from the measured ones, but small ones can be far off, and in four salts with nearly degenerate d orbitals Fe's Mössbauer splittings were mostly 1.6 to 3 times too large."}, "notes": ["The gradients are for atoms at rest. Vzz is the tensor's principal value of largest size. A coupling is the size of eQVzz/h, for the isotope's tabulated quadrupole moment Q (Stone, IAEA, INDC(NDS)-0833, 2021).", "The gradients are those of the magnetic state, whose order, uneven filling of the orbitals or slight distortion can give a site a gradient or an asymmetry that the structure's symmetry forbids. Where it makes a site's atoms differ, the largest is given. An NQR line leaves out the hyperfine field of that order, which would split it.", "The remaining notes are on the crystal's structure and ground state.", "Without a U, r²SCAN can turn an insulating sulfide or selenide with moments into a metal, as r²SCAN did GaV₄S₈ in our tests, though most such metals had no gap in HSE06 either.", "r²SCAN can give a metal moments that are too large, or that the real one lacks, and can choose the wrong order."], "caution": "Some of these results are doubtful; see the notes after them.", "structure": {"origin_choice": 2, "cell": {"a": 10.392}, "sites": [["Ni", "8a", 0.125, 0.125, 0.125], ["Mn", "16d", 0.5, 0.5, 0.5], ["Se", "32e", 0.2543, 0.2543, 0.2543]], "relaxed_in": "r²SCAN", "starting_structure": "a calculated one from the Alexandria database"}, "values": {"sites": {"Ni": {"Vzz_1e21_V_per_m2": 0.0}, "Mn": {"Vzz_1e21_V_per_m2": 0.21, "asymmetry": 0.0, "Vzz_axis": "along ⟨111⟩", "isotope": "55Mn", "quadrupole_coupling_size_MHz": 1.7, "highest_NQR_line_MHz": 0.509}, "Se": {"Vzz_1e21_V_per_m2": 2.16, "asymmetry": 0.0}}}, "ground_state": {"method": "r²SCAN", "program": "dft", "energy_above_hull_meV_per_atom": 15, "magnetic_order": "ferrimagnetic"}, "notes_on_the_results": {"notes": ["At Mn, a coarser mesh of k-points changes the gradient by 11%.", "Among the atoms of Mn, Vzz lies along 4 different directions.", "By Löwdin's projections, Mn's d orbitals hold 5.40 electrons, and dxy + dx²−y² − (dxz + dyz)/2 − dz² is 0.00, with z along the axis of Vzz. These counts move charge from anions to cations, so they compare only between sites with like neighbours, and to about 0.03 electron. A positive imbalance makes Vzz more positive, but uneven p orbitals, which aren't counted, often outweigh it.", "At Se, a coarser mesh of k-points may change the gradient by up to a quarter, or by 0.04 × 10²¹ V/m² where it is small.", "The remaining notes are on the crystal's structure and ground state.", "Learned potentials relaxed some other structures of this formula and put them higher, and DFT didn't calculate them, so one may still be lower."]}, "run_times": {"this_property": ["r²SCAN single point with electric field gradients (14 atoms, 9×9×9 k-mesh, spin-polarised): 30 s on 16 vCPUs (AMD EPYC).", "r²SCAN single point with electric field gradients (14 atoms, 7×7×7 k-mesh, spin-polarised): 66 s on 4 vCPUs (AMD EPYC).", "r²SCAN single point (14 atoms, 7×7×7 k-mesh, spin-polarised): 83 s on 4 vCPUs (AMD EPYC).", "Together these used 18 vCPU-minutes."]}}